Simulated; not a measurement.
{"formula": "C13H14F2N6O2", "space_group": "P-1", "property": "band gap", "method": {"name": "HSE06, without phonons or spin–orbit coupling, but for the values that name the coupling", "program": "dft", "known_error": "In our tests on crystals of molecules or rare-gas atoms, HSE06's gap was 2 to 4.6 eV narrower than our G₀W₀'s and 3.8 narrower than one measured band gap, though 0.3 above one edge of absorption."}, "notes": ["Coordinates of k are in the reciprocal axes of the conventional cell."], "values": {"band_gap_eV": 5.34, "gap_type": "indirect, but nearly direct", "valence_top_at": "zone-boundary point k = (0.5, 0, 0)", "conduction_bottom_at": "zone-boundary point k = (0, 0, 0.5)", "least_direct_gap_eV": 5.36, "least_direct_gap_at": "zone-boundary point k = (0, 0, 0.5)", "band_gap_with_spin_orbit_eV": 5.34}, "structure": {"cell": {"a": 5.495, "b": 11.53, "c": 11.8, "alpha": 71.16, "beta": 78.07, "gamma": 85.63}, "sites": [["C", "2i", 0.0496, 0.3239, 0.0931], ["C", "2i", 0.0549, 0.9616, 0.6794], ["C", "2i", 0.0896, 0.6927, 0.0796], ["C", "2i", 0.1094, 0.2293, 0.8996], ["C", "2i", 0.1218, 0.6451, 0.983], ["C", "2i", 0.1485, 0.1809, 0.7914], ["C", "2i", 0.1645, 0.0395, 0.8387], ["C", "2i", 0.2293, 0.4465, 0.5966], ["C", "2i", 0.252, 0.2481, 0.0761], ["C", "2i", 0.2764, 0.2036, 0.9788], ["C", "2i", 0.3867, 0.2369, 0.7005], ["C", "2i", 0.4266, 0.5462, 0.6682], ["C", "2i", 0.4116, 0.8961, 0.6211], ["H", "2i", -0.0163, 0.0079, 0.8951], ["H", "2i", 0.0172, 0.7852, 0.3514], ["H", "2i", 0.0334, 0.8253, 0.527], ["H", "2i", 0.0651, 0.6895, 0.5356], ["H", "2i", 0.111, 0.4169, 0.5492], ["H", "2i", 0.1414, 0.0161, 0.3064], ["H", "2i", 0.2187, 0.6678, 0.1419], ["H", "2i", 0.2749, 0.5835, 0.9678], ["H", "2i", 0.3088, 0.006, 0.8922], ["H", "2i", 0.3847, 0.2231, 0.1363], ["H", "2i", 0.4048, 0.2105, 0.6181], ["H", "2i", 0.4366, 0.1461, 0.4267], ["H", "2i", 0.4477, 0.7921, 0.2602], ["H", "2i", 0.4968, 0.6213, 0.6875], ["O", "2i", 0.032, 0.2365, 0.5005], ["O", "2i", 0.0588, 0.7858, 0.2648], ["N", "2i", 0.1753, 0.906, 0.6014], ["N", "2i", 0.2128, 0.9842, 0.7421], ["N", "2i", 0.2584, 0.56, 0.5949], ["N", "2i", 0.3737, 0.3693, 0.6664], ["N", "2i", 0.444, 0.9428, 0.7054], ["N", "2i", 0.5014, 0.4322, 0.7141], ["F", "2i", 0.0228, 0.3687, 0.187], ["F", "2i", 0.4774, 0.1311, 0.9612]], "relaxed_in": "r²SCAN+rVV10", "starting_structure": "a measured one from the Crystallography Open Database"}, "ground_state": {"method": "r²SCAN+rVV10", "program": "dft", "energy_above_hull_meV_per_atom": 290, "band_gap_eV": 4.45, "magnetic_order": "none"}, "notes_on_the_results": {"notes": ["Spin–orbit coupling doesn't change the gap in r²SCAN on this structure, and so is taken not to change HSE06's.", "The remaining notes are on the crystal's structure and ground state.", "Its volume ends 6% smaller than in the measured structure from which it began. The calculation leaves out thermal and zero-point expansion."]}, "run_times": {"this_property": ["HSE06 single point with band energies (74 atoms, 12 k-points, bands at 4 k-points): 37 s on 32 vCPUs (Intel Xeon).", "r²SCAN single point, 2 runs (74 atoms): 12 s (16 k-points) and 52 s (72 k-points) on 16 vCPUs (Intel Xeon).", "r²SCAN single point with band energies, 2 runs (74 atoms, 16 k-points): 30 s (bands at 86 k-points) and 31 s (bands at 38 k-points) on 16 vCPUs.", "r²SCAN+SOC single point with band energies (74 atoms, 16 k-points, with a search for the band edges over many further k-points): 61 s on 16 vCPUs (Intel Xeon).", "Together these used 69 vCPU-minutes.", "Of these, the runs added for a study of the band edges with spin–orbit coupling (methods run: r²SCAN, r²SCAN+SOC) used 50 vCPU-minutes.", "A calculation may also rest on runs that weren't added for it."]}}